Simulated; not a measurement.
{"formula": "NiAgBi2", "space_group": "P-3m1", "property": "electric field gradients and quadrupole couplings", "method": {"name": "r²SCAN", "program": "our DFT code", "known_error": "In our tests on 74 crystals, 83 quadrupole couplings of various elements lay typically 10% from the measured ones, and within 25% four times in five, though small ones can be far off."}, "notes": ["The gradients are for atoms at rest. Vzz is the tensor's principal value of largest size. A coupling is the size of eQVzz/h, for the isotope's tabulated quadrupole moment Q (Stone, IAEA, INDC(NDS)-0833, 2021, and for Bi arXiv:2503.19488). The gradients are calculated with harder PAW data than usual, which can change the gradients at elements other than Bi by about a tenth.", "Spin–orbit coupling is left out, which can move the gradients at and beside Bi. In our tests it moved some heavy elements' by next to nothing, and Bi's in Bi₂Se₃ by over half.", "The gradient at Ni is less sure than the known error says. In our repeats of gradients over 0.3 × 10²¹ V/m² that passed our other checks, our DFT code's and VASP's sizes differed by over a quarter at 17 of 48 sites of Ni and 12 of 44 of Ir, against 4% of all others."], "caution": "Some of these results are doubtful; see the notes after them.", "structure": {"cell": {"a": 4.301, "c": 5.634}, "sites": [["Ni", "1a", 0, 0, 0], ["Ag", "1b", 0, 0, 0.5], ["Bi", "2d", "1/3", "2/3", 0.2038]], "relaxed_in": "r²SCAN", "starting_structure": "a calculated one, made by putting other elements into a structure from the Materials Project or the Crystallography Open Database and relaxing it with the learned potential PET-OMat"}, "values": {"sites": {"Ni": {"Vzz_1e21_V_per_m2": -1.86, "asymmetry": 0.0, "isotope": "61Ni", "quadrupole_coupling_size_MHz": 7.27, "highest_NQR_line_MHz": 3.64}, "Ag": {"Vzz_1e21_V_per_m2": -7.78, "asymmetry": 0.0}, "Bi": {"Vzz_1e21_V_per_m2": 12.2, "asymmetry": 0.0, "Vzz_axis": "along c", "isotope": "209Bi", "quadrupole_coupling_size_MHz": 124, "highest_NQR_line_MHz": 20.7}}}, "ground_state": {"method": "r²SCAN", "program": "our DFT code", "energy_above_hull_meV_per_atom": 46, "magnetic_order": "none"}, "notes_on_the_results": {"notes": ["By Löwdin's projections, Bi's p orbital along the axis of Vzz holds 1.10 electrons, and the two across it 1.16 each on average. These counts move charge from anions to cations, so they compare only between sites with like neighbours, and to about 0.03 electron. In our tests an imbalance of under 0.2 electron followed the gradient poorly.", "At Ni and Ag, a coarser mesh of k-points may change the gradient by up to a quarter, or by 0.04 × 10²¹ V/m² where it is small."]}, "run_times": {"this_property": ["Our DFT code, r²SCAN single point with electric field gradients, 2 runs (4 atoms, 800 eV cutoff): 37 s (5,445 k-points) and 65 s (12,348 k-points) on 16 vCPUs (AMD EPYC).", "Our DFT code, r²SCAN single point (4 atoms, 2,916 k-points): 34 s on 4 vCPUs (AMD EPYC).", "Together these used 29 vCPU-minutes."]}}